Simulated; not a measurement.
{"formula": "Sc2RhAl", "space_group": "F-43m", "property": "refractive index and optical absorption", "method": {"name": "r²SCAN by independent particles, moved to HSE06's gap, without excitons, local fields, phonons or spin–orbit coupling", "program": "dft", "known_error": "In our tests on 54 crystals with direct gaps over 1.2 eV, it missed the refractive index measured below the gap by 3% on average, while Abbe numbers were about a quarter too high, and absorption near the edge was often only half the measured."}, "notes": ["The onsets share the error of HSE06's gap. In our tests on 13 compounds of Ru, Rh or Os without moments, to which it gave under 2.3 eV, HSE06's gap was always wider than the measured one, by 0.35 eV on average.", "Coordinates of k are in the reciprocal axes of the conventional cell.", "The remaining notes are on the crystal's structure and ground state.", "In an intermetallic compound, boride, carbide or silicide of a transition metal, the gap in r²SCAN can be too wide as well as too narrow."], "caution": "Some of these results are doubtful; see the notes after them.", "values": {"refractive_index_at_long_wavelengths": 4.85, "electronic_permittivity": 23.5, "refractive_index_at_589_nm": 7.1, "abbe_number": null, "onset_of_direct_absorption_at_1_per_μm_eV": 1.29, "onset_above_band_gap_eV": 0.6, "onset_of_direct_absorption_at_10_per_μm_eV": 1.3, "direct_absorption_at_589_nm_per_μm": 120, "efficiency_of_an_ideal_solar_cell_0.5_μm_thick_by_direct_absorption_percent": 13.4}, "structure": {"cell": {"a": 6.485}, "sites": [["Sc", "4a", 0, 0, 0], ["Sc", "4c", 0.25, 0.25, 0.25], ["Rh", "4b", 0.5, 0.5, 0.5], ["Al", "4d", 0.75, 0.75, 0.75]], "relaxed_in": "r²SCAN", "starting_structure": "a calculated one from the Open Quantum Materials Database"}, "ground_state": {"method": "r²SCAN", "program": "dft", "energy_above_hull_meV_per_atom": 89, "magnetic_order": "none"}, "notes_on_the_results": {"notes": ["Every transition is moved up by 0.34 eV, which makes the least direct gap 1.29 eV, as in HSE06. The band gap in HSE06 is 0.69 eV, and without phonons nothing is absorbed between the two.", "The transition across r²SCAN's least direct gap, at a point near k = (0.28, 0.18, 0), is weak: its Kane energy 2|p|²/m is 0.54 eV, as a mean over polarisations. The first transition at that point whose mean Kane energy is 1 eV or more lies 0.97 eV higher. But absorption is strong just above that gap, so the transition across the least direct gap doesn't describe the edge.", "Up to 8 eV, the mean ε₂, smoothed by 0.1 eV, has peaks of 53 at 2.1 eV, 18 at 3.4 eV, 14 at 5.0 eV and 7.0 at 7.3 eV.", "Light of 589 nm lies above the direct gap, so the index there is the real part of a complex one, which we haven't tested and which can change fast with the wavelength. The index doesn't rise from 656 nm to 486, where it is 6.08 and 2.68, so it has no Abbe number.", "Sunlight (AM1.5G) offers 60.8 mA/cm² above the band gap of 0.69 eV, of which a film 500 nm thick on a mirror, with no reflection at its front, absorbs 36.0 by direct transitions. With only the radiative loss of a perfect absorber with that gap, a film's efficiency would be 13.4%. With so indirect a gap a real film also absorbs with a phonon's help, as silicon does, and could be far more efficient.", "The remaining notes are on the crystal's structure and ground state.", "Another structure of this formula, one from Alexandria in space group P4/mmm, lies 60 meV per atom below the crystal."]}, "run_times": {"this_property": ["HSE06 single point with band energies (4 atoms, 6×6×6 k-mesh, bands at 3 k-points): 15 s on 16 vCPUs (Intel Xeon).", "r²SCAN single point with independent-particle optics (4 atoms, 8×8×8 k-mesh, 51 bands, k·p interpolation between the k-points): 27 s on 4 vCPUs (Intel Xeon).", "r²SCAN single point with independent-particle optics (4 atoms, 8×8×8 k-mesh, 1 k-point for the optics, 22 empty bands): 13 s on 4 vCPUs (Intel Xeon).", "Together these used 6.7 vCPU-minutes."]}}